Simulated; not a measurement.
{"fragment": "Mo(N(CH3)2)4", "formula": "MoC8H24N4", "covered_by": "N(CH3)2*, 5 in the cell, or 3.0 a nm²", "face": "Mo(321)", "about": "Part of a network of reactions for the thermal atomic layer deposition of Mo on itself. The slab was cut from the crystal at rev-vdW-DF2's lattice (a = 3.149 Å), and is 8.2 Å thick, with its lowest 45% of atoms held. It has narrow (110) terraces, between close-packed steps. In rev-vdW-DF2's tests of this slab with Cl, CO and an adatom, a finer k-mesh than the energies' moved an energy of adsorption by up to 0.02 eV (0.9%), a wider cell (where the site was the same) by 0.010 eV (0.5%), and more held layers by 0.007 eV (0.4%), where the percentages are of those energies' mean size.", "method": "Plane-wave PAW DFT in our DFT code. rev-vdW-DF2 made the structures and vibrations, from starts that learned potentials proposed, and r²SCAN+rVV10, optB88-vdW and RPBE are single points on those structures. optB88-vdW is close kin to rev-vdW-DF2, so their agreement shows little. RPBE has no dispersion, so it binds large fragments too weakly, to the slab and to each other. A star marks what is adsorbed. Energies are electronic, with no zero-point energy unless they say so. PET-MAD ran with D3 dispersion. The slab is Mo99, with its lowest 45 atoms held, in a cell of 1.67 nm² by 27.5 Å, with a dipole correction. Its k-mesh is 2×2 shifted for structures and 2×2 shifted for energies, which are extrapolated from a Gaussian smearing of 0.2 eV. Each energy had a search for lower electronic states. rev-vdW-DF2's also tested for a magnet, and the other methods have spin only where it found one. In a bond or a structure the slab's atoms are marked (s) and the layer's (l), and z is from the slab's highest atom under the layer alone. Atoms count as bonded within 1.22 times the sum of their covalent radii plus 0.1 Å, and hollows of different stacking aren't told apart. Wavenumbers are with the slab held still, so by the reduced mass the stretch of a bond to one of its atoms is too low, by up to about half where that atom is much the lighter. The layer is held still too, so the stretch of a heavy atom's bond to one of its light atoms can be several times too low. The layer's copies are spectators, and whatever the equation names is added to them. Every structure has that same count, which stay whole on the slab but are arranged anew, and its energy is taken against the layer alone, as its own search arranged it, which needn't be the lowest way. What is added can squeeze the spectators into the rest of a small cell, which can cost more than on a wide face at this coverage. Only a metal atom that is added, bare or in a complex, may bond to spectators, and not if one of its ligands is their like. Any other bond to one counts as another species, and so as another step. Whether such a layer would form, or last at a process's temperature, isn't tested here.", "the_layer_alone_in_rev-vdW-DF2": {"copies_by_their_bonds": {"N to 2 Mo": 5}}, "known_errors": ["Against 9 binding energies of H, O and small molecules on Ru, Rh and Ir, derived from measurements, the mean absolute error was 0.33 eV (29% of the mean size) in rev-vdW-DF2, 0.49 (43%) in r²SCAN+rVV10, 0.33 (29%) in optB88-vdW and 0.29 (25%) in RPBE. In rev-vdW-DF2, all of them were too strong. RPBE's error is mostly that of NH₃ and two alkanes, which it binds too weakly or not at all. In rev-vdW-DF2, 7 differences between them of over 0.2 eV (0.61 on average) were 25% off, and 100% had the right sign. So rev-vdW-DF2 missed our pass mark (0.2 eV and 25%, with differences under 50% off and 85% right in sign). Trends between faces are barely tested. No measured case had a halogen, a precursor or a large ligand, or was on Mo or a compound.", "In all 26 whole reactions that were checked against tabulated enthalpies (of metal halides, carbonyls and RuO₄), all four methods put the way from the gaseous precursor to the film too far uphill, by a mean 1.6 to 1.9 eV a molecule (47% to 57% of the mean size). Their spread doesn't show this error, and how it's shared among the steps is unknown.", "That check is of clean faces. Among spectators only two values were checked, water's binding among O on Ru and CO's barrier to burning among O on Rh (with 0.44 of a layer, against the measured 0.5), and the mean absolute error was 0.18 eV (20% of the mean size) in rev-vdW-DF2, 0.33 (37%) in r²SCAN+rVV10, 0.18 (21%) in optB88-vdW and 0.27 (30%) in RPBE. These are too few for a pass.", "A lower arrangement may exist. A fragment that is no step's reactant has seldom had such a start.", "Of 161 random states and tops on covered faces, a search twice as long from another seed found one lower by over 0.1 eV for 29 (18%), by 1.12 eV at most, and only a higher one for 25. It found one for 1 of the 2 that had none.", "In 14 random cases with no spin in the narrower cells, VASP's r²SCAN+rVV10 gave the saddles' heights over their two ends within 0.008 eV of this program's on average (1.0% of their mean size), and 0.04 eV at worst."], "search": "The learned potential PET-MAD relaxed 56 starts, and then 80 changes to the lowest. The starts brought the free molecule down onto the layer or into a hole in it, or took its poses from the clean face, so a lower form may lie behind a barrier. One more had DFT's state on the clean face, held while the spectators settled. Some were set aside, as it broke up (1 start). Another learned potential relaxed the lowest again. DFT relaxed 3 of the proposed structures.", "reaction": "Mo(N(CH3)2)4(g) → Mo(N(CH3)2)4*", "its_energy_eV": {"covered": {"rev-vdW-DF2": -2.01, "r²SCAN+rVV10": -2.5, "optB88-vdW": -2.09, "RPBE": 2.94, "range": "5.44 eV, 228% of their mean size (0.49 eV without RPBE)", "signs": "differ, but only by RPBE's"}, "clean": {"rev-vdW-DF2": -4.31, "r²SCAN+rVV10": -4.8, "optB88-vdW": -4.26, "RPBE": -0.95}}, "rise_from_the_clean_face_eV": {"rev-vdW-DF2": 2.3, "r²SCAN+rVV10": 2.3, "optB88-vdW": 2.18, "RPBE": 3.88, "range": "1.70 eV, 64% of their mean size (0.12 eV without RPBE)", "signs": "agree"}, "entrance": {"about": "A rough estimate of what it costs to get through the layer. PET-MAD pressed the molecule through the layer onto the slab and lifted it off in several ways, and DFT relaxed only the highest point of the lowest one or two, with the height of its centre held and springs that keep its bonds from stretching far, which can raise it. A point whose layer then moved by over 0.8 Å is passed over, so the easiest way in may be lower. It lay 2.3 Å from the slab. That is no saddle, it includes any rearranging of the layer, and the factor has no entropy. The layer moved by up to 0.5 Å in that relaxation, so a point further in may lie higher.", "above_the_free_molecule_eV": {"rev-vdW-DF2": 1.09, "r²SCAN+rVV10": 0.76, "optB88-vdW": 0.91, "RPBE": 5.06, "range": "4.30 eV, 220% of their mean size (0.33 eV without RPBE)", "signs": "agree"}, "°C": [200, 300, 400], "log10_Boltzmann_factor": {"rev-vdW-DF2": [-11.6, -9.6, -8.2], "r²SCAN+rVV10": [-8.1, -6.7, -5.7], "optB88-vdW": [-9.7, -8.0, -6.8], "RPBE": [-53.9, -44.5, -37.9], "range": [45.8, 37.8, 32.2], "range_without_RPBE": [3.5, 2.9, 2.5]}}, "in_rev-vdW-DF2": {"bonded": "Mo to 4 Mo; N to 1 Mo (×3); H to 1 Mo", "bonded_on_the_clean_face": "Mo to 4 Mo; N to 1 Mo (×3); C to 1 Mo (×2)", "bonds_to_the_slab_Å": {"Mo1–Mo(s)": [2.55, 2.88, 2.92, 3.1], "N6–Mo(s)": [2.27], "N24–Mo(s)": [2.16], "H31–Mo(s)": [2.15], "N33–Mo(s)": [2.14]}, "own_bonds_Å": {"Mo1–N6": 2.21, "C2–N6": 1.48, "N6–C7": 1.47, "Mo1–N15": 2.09, "C11–N15": 1.44, "N15–C16": 1.45, "Mo1–C20": 2.48, "Mo1–H21": 2.06, "C20–H21": 1.15, "Mo1–N24": 2.16, "C20–N24": 1.44, "N24–C25": 1.46, "Mo1–N33": 2.23, "C29–N33": 1.47, "N33–C34": 1.47}, "bader_charge_e": -0.92, "bader_charges_e": {"Mo1": 1.19, "C2": 0.3, "N6": -1.07, "C7": 0.27, "C11": 0.35, "N15": -1.04, "C16": 0.34, "C20": 0.28, "N24": -1.12, "C25": 0.32, "C29": 0.29, "N33": -1.08, "C34": 0.3}, "work_function_eV": {"the_layer_alone": 3.42, "with_it": 3.17}, "wavenumbers_cm-1": "65 77 93 107 128 132 144 163 172 175 194 197 206 224 232 246 250 265 276 286 291 297 303 308 315 319 332 340 354 363 395 398 414 454 480 508 514 532 539 886 905 921 932 999 1009 1024 1033 1050 1056 1062 1064 1085 1088 1090 1092 1103 1117 1142 1161 1167 1182 1183 1206 1281 1344 1349 1351 1370 1378 1380 1384 1395 1400 1402 1407 1412 1425 1428 1428 1430 1438 1442 1448 1451 1457 1472 1530 2454 2678 2761 2775 2795 2804 2815 2826 2849 2857 2858 2864 2880 2905 2910 2913 2918 2964 3006 3021 3035 3046 3050 3064", "to_the_nearest_spectators_Å": ["H26–H(l) 1.96", "H32–H(l) 2.08", "H5–H(l) 2.11"], "structure_Å": "Mo1 0.00 0.00 1.58; C2 -2.71 -0.25 3.15; H3 -2.16 0.60 3.56; H4 -2.71 -1.04 3.93; H5 -3.75 0.04 2.98; N6 -2.05 -0.75 1.92; C7 -2.21 -2.21 1.88; H8 -1.54 -2.66 1.12; H9 -1.98 -2.69 2.85; H10 -3.25 -2.52 1.62; C11 0.84 0.83 4.56; H12 0.08 1.16 5.30; H13 1.21 1.72 4.04; H14 1.69 0.42 5.16; N15 0.33 -0.16 3.64; C16 0.08 -1.38 4.37; H17 -0.27 -2.19 3.72; H18 -0.68 -1.25 5.17; H19 1.00 -1.75 4.89; C20 1.83 -1.67 1.73; H21 0.73 -1.93 1.52; H22 2.30 -2.46 1.10; H23 2.04 -1.80 2.80; N24 2.11 -0.34 1.27; C25 3.13 0.36 2.03; H26 4.15 0.10 1.67; H27 3.05 0.14 3.12; H28 2.99 1.43 1.87; C29 -2.35 2.34 1.82; H30 -2.71 2.47 2.87; H31 -3.04 1.59 1.37; H32 -2.53 3.28 1.26; N33 -0.92 2.02 1.77; C34 -0.28 3.07 2.57; H35 -0.58 4.06 2.18; H36 -0.60 3.02 3.63; H37 0.81 2.98 2.51; Mo(s) -0.38 -1.23 -1.00; Mo(s) 1.93 0.11 -0.84; Mo(s) -2.36 0.19 -0.12; Mo(s) 0.01 1.86 -0.16; H(l) 4.37 -1.73 2.33; H(l) -4.12 4.53 1.73; H(l) -4.74 -1.80 3.22"}, "doubts": ["Some of these results are doubtful; see the notes after them."], "notes_on_the_results": {"doubts": ["In rev-vdW-DF2 1 of 4 starts of Mo(N(CH3)2)4* on the clean face didn't stay as they were. The lowest of those became Mo(N(CH3)2)2* + 2 N(CH3)2*, 1.67 eV below the given state, which may be short-lived."]}, "run_times": ["a search for a fragment's layers with the learned potential PET-MAD (216 atoms): 6,592 s on 16 vCPUs (Intel Xeon).", "anneals by molecular dynamics, and relaxations with a learned potential, and not DFT (144 atoms): 97 s on one shared H100.", "relaxations with a learned potential, and not DFT, 2 runs (144 to 181 atoms): 1 to 2 s each on one shared H100.", "rev-vdW-DF2 relaxation of a slab in our DFT code, 7 runs (144 to 181 atoms): 239 to 2,477 s each on 16 vCPUs (AMD EPYC, Intel Xeon).", "rev-vdW-DF2 single point on a slab in our DFT code, with a search for lower electronic states, 4 runs (144 to 181 atoms): 69 to 1,721 s each on 16 vCPUs (AMD EPYC, Intel Xeon).", "a search for a fragment's poses with the learned potential PET-MAD (136 atoms): 3,778 s on 16 vCPUs (Intel Xeon).", "a search for a fragment's poses among spectators with the learned potential PET-MAD (181 atoms): 2,927 s on 16 vCPUs (Intel Xeon).", "a search for spectators' places around a held fragment with the learned potential PET-MAD (181 atoms): 353 s on 16 vCPUs (AMD EPYC).", "r²SCAN+rVV10 single point on a slab in our DFT code, with a search for lower electronic states, 3 runs (144 to 181 atoms): 340 to 815 s each on 16 vCPUs (AMD EPYC, Intel Xeon).", "optB88-vdW single point on a slab in our DFT code, with a search for lower electronic states, 3 runs (144 to 181 atoms): 94 to 139 s each on 16 vCPUs (AMD EPYC, Intel Xeon).", "RPBE single point on a slab in our DFT code, with a search for lower electronic states, 3 runs (144 to 181 atoms): 60 to 98 s each on 16 vCPUs (AMD EPYC, Intel Xeon).", "rev-vdW-DF2 force constants of an adsorbate by finite differences in our DFT code, 7 runs (181 atoms): 1,586 to 4,578 s each on 16 vCPUs (AMD EPYC, Intel Xeon).", "rev-vdW-DF2 relaxation with a molecule's height held in our DFT code, with the learned potential PET-MAD choosing the steps (181 atoms): 977 s on 16 vCPUs (Intel Xeon)."]}